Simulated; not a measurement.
{"series": "Ions by the loss of F from MHF4, in the gas", "what_changes": "the central atom, M", "about": "These values are gathered from the members' own records, and the series may have further members that aren't given here. A pair of members is compared in the methods that have both. The methods disagree on it if two put it in opposite orders, each by more than any stated margin, and it's otherwise too close to tell if one is within that margin. Signs are counted likewise. A percentage is null where the mean size is within the margin. Agreement between methods doesn't show that they're right.", "quantities": [{"quantity": "the threshold at 0 K of dissociative attachment, with the electron on what is lost, in eV", "methods_and_checks": ["A threshold is the least energy that an electron has to bring for the parts at rest, with no barrier or resonance calculated, and a negative one means that the step gives out energy. Single points in PySCF, in a triple-zeta basis with diffuse functions (quadruple zeta for CCSD(T)), on ωB97X-D3(BJ) structures, with a shared spin–orbit shift and, unless the value is vertical, zero-point energy. A member may never have been made. Each ion has the lowest form that any start reached. Other isomers weren't searched for, and may lie lower. Thresholds of attachment aren't checked against measurements."], "members": [{"member": "e⁻ + TaHF4 → TaHF3 + F⁻", "ωB97M-V": 2.68, "PBE0-D3(BJ)": 2.72, "r²SCAN-D4": 2.88, "B2GP-PLYP-D3(BJ)": 2.73, "CCSD(T)": 2.74}, {"member": "e⁻ + MoHF4 → MoHF3 + F⁻", "ωB97M-V": 0.45, "PBE0-D3(BJ)": 0.52, "r²SCAN-D4": 0.82, "B2GP-PLYP-D3(BJ)": 0.48, "CCSD(T)": 0.49}, {"member": "e⁻ + WHF4 → WHF3 + F⁻", "ωB97M-V": 1.55, "PBE0-D3(BJ)": 1.6, "r²SCAN-D4": 1.84, "B2GP-PLYP-D3(BJ)": 1.57, "CCSD(T)": 1.54}], "agreement": {"margin": 0.05, "all methods": {"on_each_member's_sign": {"agree": 3, "disagree": 0}, "on_each_pair's_order": {"agree": 3, "disagree": 0}}, "PBE0-D3(BJ) against ωB97M-V": {"on_each_member's_sign": {"agree": 3, "disagree": 0}, "on_each_pair's_order": {"agree": 3, "disagree": 0}, "mean_difference": 0.0533, "mean_absolute_difference_as_percent_of_the_mean_size": 3.4, "mean_absolute_difference_in_changes_between_members_as_percent_of_their_mean_size": 1.3}, "r²SCAN-D4 against ωB97M-V": {"on_each_member's_sign": {"agree": 3, "disagree": 0}, "on_each_pair's_order": {"agree": 3, "disagree": 0}, "mean_difference": 0.287, "mean_absolute_difference_as_percent_of_the_mean_size": 18.4, "mean_absolute_difference_in_changes_between_members_as_percent_of_their_mean_size": 7.6}, "B2GP-PLYP-D3(BJ) against ωB97M-V": {"on_each_member's_sign": {"agree": 3, "disagree": 0}, "on_each_pair's_order": {"agree": 3, "disagree": 0}, "mean_difference": 0.0333, "mean_absolute_difference_as_percent_of_the_mean_size": 2.1, "mean_absolute_difference_in_changes_between_members_as_percent_of_their_mean_size": 1.3}, "CCSD(T) against ωB97M-V": {"on_each_member's_sign": {"agree": 3, "disagree": 0}, "on_each_pair's_order": {"agree": 3, "disagree": 0}, "mean_difference": 0.03, "mean_absolute_difference_as_percent_of_the_mean_size": 2.4, "mean_absolute_difference_in_changes_between_members_as_percent_of_their_mean_size": 3.1}}}, {"quantity": "the threshold at 0 K of dissociative ionisation, in eV", "methods_and_checks": ["A threshold is the least energy that an electron has to bring for the parts at rest, with no barrier or resonance calculated, and a negative one means that the step gives out energy. Single points in PySCF, in a triple-zeta basis with diffuse functions (quadruple zeta for CCSD(T)), on ωB97X-D3(BJ) structures, with a shared spin–orbit shift and, unless the value is vertical, zero-point energy. A member may never have been made. Each ion has the lowest form that any start reached. Other isomers weren't searched for, and may lie lower. The check that follows covers only the members that are marked as within it. On 16 measured thresholds of dissociative ionisation (of halomethanes, three hydrides and three carbonyls), ωB97M-V is off by a mean of 0.25 eV (2.1%), which passes the limit of 3% that was set beforehand, as do its trends."], "members": [{"member": "e⁻ + TaHF4 → TaHF3⁺ + F + 2 e⁻", "ωB97M-V": 13.69, "PBE0-D3(BJ)": 13.59, "r²SCAN-D4": 13.77, "B2GP-PLYP-D3(BJ)": 13.7, "CCSD(T)": 13.72}, {"member": "e⁻ + MoHF4 → MoHF3⁺ + F + 2 e⁻", "ωB97M-V": 13.35, "PBE0-D3(BJ)": 13.27, "r²SCAN-D4": 13.44, "B2GP-PLYP-D3(BJ)": 13.33, "CCSD(T)": 13.38}, {"member": "e⁻ + WHF4 → WHF3⁺ + F + 2 e⁻", "ωB97M-V": 13.55, "PBE0-D3(BJ)": 13.43, "r²SCAN-D4": 13.58, "B2GP-PLYP-D3(BJ)": 13.51, "CCSD(T)": 13.54}], "agreement": {"margin": 0.05, "all methods": {"on_each_member's_sign": {"agree": 3, "disagree": 0}, "on_each_pair's_order": {"agree": 3, "disagree": 0}}, "PBE0-D3(BJ) against ωB97M-V": {"on_each_member's_sign": {"agree": 3, "disagree": 0}, "on_each_pair's_order": {"agree": 3, "disagree": 0}, "mean_difference": -0.1, "mean_absolute_difference_as_percent_of_the_mean_size": 0.7, "mean_absolute_difference_in_changes_between_members_as_percent_of_their_mean_size": 11.8}, "r²SCAN-D4 against ωB97M-V": {"on_each_member's_sign": {"agree": 3, "disagree": 0}, "on_each_pair's_order": {"agree": 3, "disagree": 0}, "mean_difference": 0.0667, "mean_absolute_difference_as_percent_of_the_mean_size": 0.5, "mean_absolute_difference_in_changes_between_members_as_percent_of_their_mean_size": 17.6}, "B2GP-PLYP-D3(BJ) against ωB97M-V": {"on_each_member's_sign": {"agree": 3, "disagree": 0}, "on_each_pair's_order": {"agree": 3, "disagree": 0}, "mean_difference": -0.0167, "mean_absolute_difference_as_percent_of_the_mean_size": 0.2, "mean_absolute_difference_in_changes_between_members_as_percent_of_their_mean_size": 14.7}, "CCSD(T) against ωB97M-V": {"on_each_member's_sign": {"agree": 3, "disagree": 0}, "on_each_pair's_order": {"agree": 3, "disagree": 0}, "mean_difference": 0.0167, "mean_absolute_difference_as_percent_of_the_mean_size": 0.2, "mean_absolute_difference_in_changes_between_members_as_percent_of_their_mean_size": 11.8}}}, {"quantity": "the threshold at 0 K of dissociative attachment, with the electron on what remains, in eV", "methods_and_checks": ["A threshold is the least energy that an electron has to bring for the parts at rest, with no barrier or resonance calculated, and a negative one means that the step gives out energy. Single points in PySCF, in a triple-zeta basis with diffuse functions (quadruple zeta for CCSD(T)), on ωB97X-D3(BJ) structures, with a shared spin–orbit shift and, unless the value is vertical, zero-point energy. A member may never have been made. Each ion has the lowest form that any start reached. Other isomers weren't searched for, and may lie lower. Thresholds of attachment aren't checked against measurements."], "members": [{"member": "e⁻ + TaHF4 → TaHF3⁻ + F", "ωB97M-V": 4.77, "PBE0-D3(BJ)": 4.88, "r²SCAN-D4": 5.16, "B2GP-PLYP-D3(BJ)": 4.86, "CCSD(T)": 4.74}, {"member": "e⁻ + MoHF4 → MoHF3⁻ + F", "ωB97M-V": 2.3, "PBE0-D3(BJ)": 2.34, "r²SCAN-D4": 2.8, "B2GP-PLYP-D3(BJ)": 2.4, "CCSD(T)": 2.33}, {"member": "e⁻ + WHF4 → WHF3⁻ + F", "note": "The methods disagree on the spin of WHF3⁻: the quartet is lower in PBE0-D3(BJ), by up to 0.02 eV. The relaxed WHF3⁻ is taken as the doublet in every method.", "ωB97M-V": 3.4, "PBE0-D3(BJ)": 3.55, "r²SCAN-D4": 3.84, "B2GP-PLYP-D3(BJ)": 3.48, "CCSD(T)": 3.34}], "agreement": {"margin": 0.05, "all methods": {"on_each_member's_sign": {"agree": 3, "disagree": 0}, "on_each_pair's_order": {"agree": 3, "disagree": 0}}, "PBE0-D3(BJ) against ωB97M-V": {"on_each_member's_sign": {"agree": 3, "disagree": 0}, "on_each_pair's_order": {"agree": 3, "disagree": 0}, "mean_difference": 0.1, "mean_absolute_difference_as_percent_of_the_mean_size": 2.9, "mean_absolute_difference_in_changes_between_members_as_percent_of_their_mean_size": 4.5}, "r²SCAN-D4 against ωB97M-V": {"on_each_member's_sign": {"agree": 3, "disagree": 0}, "on_each_pair's_order": {"agree": 3, "disagree": 0}, "mean_difference": 0.443, "mean_absolute_difference_as_percent_of_the_mean_size": 12.7, "mean_absolute_difference_in_changes_between_members_as_percent_of_their_mean_size": 4.5}, "B2GP-PLYP-D3(BJ) against ωB97M-V": {"on_each_member's_sign": {"agree": 3, "disagree": 0}, "on_each_pair's_order": {"agree": 3, "disagree": 0}, "mean_difference": 0.09, "mean_absolute_difference_as_percent_of_the_mean_size": 2.6, "mean_absolute_difference_in_changes_between_members_as_percent_of_their_mean_size": 0.8}, "CCSD(T) against ωB97M-V": {"on_each_member's_sign": {"agree": 3, "disagree": 0}, "on_each_pair's_order": {"agree": 3, "disagree": 0}, "mean_difference": -0.02, "mean_absolute_difference_as_percent_of_the_mean_size": 1.1, "mean_absolute_difference_in_changes_between_members_as_percent_of_their_mean_size": 3.6}}}]}